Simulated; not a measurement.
{"formula": "PbMn3(PO4)3", "space_group": "Imma", "property": "band gap", "method": {"name": "HSE06, without phonons or spin–orbit coupling, but for the values that name the coupling", "program": "dft", "known_error": "In our tests on 44 magnetic insulators of 3d metals, HSE06 missed the measured gap, mostly an edge of absorption, by 0.7 eV on average, and was usually too wide."}, "notes": ["Whether the gap is direct is judged in the zone of the magnetic cell, which is twice as large as the crystal's primitive cell and folds its bands.", "HSE06 can hold up moments and open a false gap in a compound that is really a metal, as many with one d electron or a mixed valence are.", "That is with the moments along c, and is only an estimate, since a magnet's band edges may be other states in the two methods.", "The remaining notes are on the crystal's structure and ground state.", "r²SCAN+U can choose the wrong magnetic order, or give one to a crystal that really has none."], "caution": "The crystal's structure or ground state is in some doubt; see the notes after the results.", "values": {"band_gap_eV": 1.59, "gap_type": "indirect, but nearly direct", "least_direct_gap_eV": 1.6, "band_gap_with_spin_orbit_eV": 1.58, "sizes_of_the_largest_moments_within_atomic_spheres_μB": {"Mn": 4.25}}, "structure": {"cell": {"a": 10.328, "b": 13.917, "c": 6.661}, "sites": [["Pb", "4e", 0, 0.25, 0.3864], ["Mn", "4a", 0, 0, 0], ["Mn", "8g", 0.25, 0.6325, 0.25], ["P", "4e", 0, 0.25, 0.908], ["P", "8g", 0.25, 0.073, 0.25], ["O", "8h", 0, 0.1602, 0.0403], ["O", "8i", 0.1181, 0.25, 0.7645], ["O", "16j", 0.1385, -0.0007, 0.1986], ["O", "16j", 0.2076, 0.1333, 0.4287]], "relaxed_in": "r²SCAN+U (U = 1.7 eV on Mn)", "starting_structure": "a measured one from the Crystallography Open Database"}, "ground_state": {"method": "r²SCAN+U", "program": "dft", "energy_above_hull_meV_per_atom": 0, "band_gap_eV": 0.5, "band_gap_with_spin_orbit_eV": 0.49, "magnetic_order": "antiferromagnetic"}, "notes_on_the_results": {"notes": ["The gap with spin–orbit coupling is HSE06's, less the 0.01 eV that the coupling takes from the gap in r²SCAN+U on this structure.", "The coupling changes the ground state's gap, and its direct gaps on average, by so little that the bands are taken not to be inverted by it.", "The remaining notes are on the crystal's structure and ground state.", "The ground state's band edges weren't searched for again with spin–orbit coupling, so its gap with that may be too wide."]}, "run_times": {"this_property": ["HSE06 single point with band energies (76 atoms, 4 k-points, bands at 6 k-points, spin-polarised): 2.4 min on 32 vCPUs (AMD EPYC)."]}}